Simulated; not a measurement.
{"formula": "La4YAs5", "space_group": "I4/m", "property": "orbital make-up of the electronic states", "method": {"name": "r²SCAN+rVV10, with Löwdin's projections of the states", "program": "our DFT code", "known_error": "In our tests on 61 crystals, our DFT code and VASP agreed within 0.05 eV on a centre and 1 point on a share nine times in ten, but another choice of orbitals often changes a share by 10 to 60% of itself, and typically moves a centre by 0.1 eV, or by 0.3 for an early metal's d and 0.7 for a metal's p."}, "notes": ["Our DFT code projects the states on free atoms' orbitals, made orthogonal by Löwdin's method, and our own script averages over energy, so counts and shares are approximate.", "A shell's centre is the mean energy of the middle 80% of its filled states, over all its element's atoms, and its marks are the means around their 10% and 90% points. Its count includes its share of the bonds, so a formally empty shell has one too.", "Energies are from the Fermi level, and states are counted down to −12 eV, or −17 for La 5d, Y 4d, As 4s and As 4p. A shell may have gaps between its marks, so its centre is a mean and needn't be a level. Weight in a distant band can pull a mark far out, and the centre too.", "Densities of states are of both spins, and are converged to about 5%, except beside narrow peaks and in dips. Those at the Fermi level are averaged over about 0.1 eV, so beside a steep edge they take in its tail.", "The rest of the states lies in shells that aren't named, such as most elements' outer s, or in no orbital, as between the atoms. Most metals' empty p shells aren't projected on, so their neighbours' counts and shares take in part of that weight.", "The d shells of La and Y are wide enough to take in part of the neighbours' states, so their weight in the filled states and at the Fermi level can be too high.", "The f shell of La is empty in the free atom, so its count is mixed in from other states, and its weight in the filled states and at the Fermi level depends much on the projection."], "caution": "The crystal's structure or ground state is in some doubt; see the notes after the results.", "values": {"filled_shells": {"La 5d": {"electrons_per_atom": 1.9, "centre_eV": null, "lower_mark_eV": null, "upper_mark_eV": -1.0}, "La 4f": {"electrons_per_atom": 0.2, "centre_eV": -1.22, "lower_mark_eV": -4.3, "upper_mark_eV": -0.5}, "Y 4d": {"electrons_per_atom": 1.8, "centre_eV": null, "lower_mark_eV": null, "upper_mark_eV": -1.0}, "As 4s": {"electrons_per_atom": 1.6, "centre_eV": -9.66, "lower_mark_eV": -10.5, "upper_mark_eV": -9.3}, "As 4p": {"electrons_per_atom": 4.0, "centre_eV": -1.7, "lower_mark_eV": -3.1, "upper_mark_eV": -0.8}}, "states_at_the_fermi_level_per_eV_per_atom": 0.034, "mean_states_per_eV_per_atom_in_ranges_from_the_fermi_level": {"−1.5 to 0 eV": 0.81, "−0.3 to 0 eV": 0.066, "0 to 0.3 eV": 0.04, "0 to 1.5 eV": 0.2}, "shares_at_the_fermi_level_percent": {"As 4p": 53, "La 5d": 29, "La 4f": 11, "Y 4d": 5, "the rest": 2}, "states_at_the_fermi_level_per_eV_per_atom_of_its_element": {"La 5d": 0.024, "La 4f": 0.009, "Y 4d": 0.018, "As 4s": 0.0, "As 4p": 0.035}}, "structure": {"cell": {"a": 9.648, "c": 6.114}, "sites": [["La", "8h", 0.2008, 0.4017, 0], ["Y", "2a", 0, 0, 0], ["As", "2b", 0, 0, 0.5], ["As", "8h", 0.0975, 0.7072, 0]], "relaxed_in": "r²SCAN+rVV10", "starting_structure": "a calculated one from the Alexandria database"}, "ground_state": {"method": "r²SCAN+rVV10", "program": "our DFT code", "energy_above_hull_meV_per_atom": 18, "magnetic_order": "none"}, "notes_on_the_results": {"notes": ["Part of La 5d lies far down, among the s bands, which pull its lower mark down to −8.8 eV, and can pull its centre too, which comes out at −2.38 eV, so neither is given as a value.", "Part of Y 4d lies far down, among the s bands, which pull its lower mark down to −8.3 eV, and can pull its centre too, which comes out at −2.18 eV, so neither is given as a value.", "Within 1.5 eV of the Fermi level the density of states, per eV and atom and averaged over about 0.1 eV, is highest (1.87) at the lower end of that range. Within 1.5 eV of the Fermi level it is lowest (0.023) at +0.05 eV.", "The remaining notes are on the crystal's structure and ground state.", "The ground state's bands, in r²SCAN+rVV10, touch or overlap only slightly, and that functional can close a real gap."]}, "run_times": {"this_property": ["Our DFT code, r²SCAN+rVV10 single point with density of states (10 atoms, 7×7×7 k-mesh, 13×13×13 k-mesh for the density of states): 50 s on 16 vCPUs (AMD EPYC)."]}}